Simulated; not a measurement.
{"formula": "UTa2O8", "space_group": "C2/m", "property": "spin–orbit splittings at the band edges", "method": {"name": "r²SCAN with spin–orbit coupling", "program": "dft", "known_error": "In our tests on 11 semiconductors with no atom heavier than tellurium, r²SCAN's split-off energies were typically 5% under the measured ones (in Carrier and Wei, arXiv:cond-mat/0403409), while its gaps are usually too narrow, and its spin splittings have had only one test against measurement (Sakano et al., arXiv:1205.3005)."}, "notes": ["The bands, and so the gap, were made self-consistent with spin–orbit coupling, with no atom moved.", "The crystal has an inversion, which with time reversal keeps every level twofold, so no band's spins are split.", "Coordinates of k are in the reciprocal axes of the conventional cell.", "The remaining notes are on the crystal's structure and ground state.", "Where empty 5f levels set the gap, that in r²SCAN can be far narrower than a hybrid functional's, and we haven't tested it against measurement.", "With spin–orbit coupling a gap in r²SCAN is usually too narrow, so it needn't be nearer the real one than the gap without."], "structure": {"cell": {"a": 8.693, "b": 6.138, "c": 5.148, "beta": 101.67}, "sites": [["U", "2a", 0, 0, 0], ["Ta", "4i", 0.3283, 0, 0.5348], ["O", "4i", 0.1456, 0, 0.7857], ["O", "4i", 0.4437, 0, 0.2613], ["O", "8j", 0.1594, 0.2029, 0.3026]], "relaxed_in": "r²SCAN", "starting_structure": "a calculated one from the Alexandria database"}, "values": {"r²SCAN_gap_without_the_coupling_eV": 2.42, "r²SCAN_gap_with_the_coupling_eV": 2.2, "valence_top_at": "near k = (1, 0.31, −0.5)", "conduction_bottom_at": "zone-boundary point k = (1, 0, −0.5)", "valence_spin_splitting_meV": 0, "valence_spin_splitting_coefficient_α_eV_Å": 0, "conduction_spin_splitting_meV": 0, "conduction_spin_splitting_coefficient_α_eV_Å": 0}, "ground_state": {"method": "r²SCAN", "program": "dft", "energy_above_hull_meV_per_atom": 28, "magnetic_order": "none"}, "notes_on_the_results": {"notes": ["Without the coupling, the conduction edge at the zone-boundary point k = (1, 0, −0.5) has three levels within 416 meV. With it, the second pair of levels there lies 302 meV higher than the first, and the third 845 meV higher. The closest fit to one threefold level has a split-off energy of 627 meV, with the reverse of the coupling's sign in p orbitals. That doesn't count as a value, since they may be unrelated f levels of U.", "Without the coupling, the valence edge isn't a threefold level that lies clear of the other bands, so it gets no split-off energy."]}, "run_times": {"this_property": ["r²SCAN+SOC single point with band energies (11 atoms, 72 k-points, with a search for the band edges over many further k-points): 18 s on 16 vCPUs (Intel Xeon)."]}}